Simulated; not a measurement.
{"formula": "CuI", "space_group": "F-43m", "property": "the elastic constants, and the bulk, shear and Young's moduli", "method": {"name": "small strains, starting from the crystal as relaxed in optB86b-vdW", "program": "VASP 6.6.1", "run_in": "optB86b-vdW", "as_run": ["VASP strained the relaxed crystal, in optB86b-vdW."], "in_general": "The cell is strained slightly along each independent direction, its atoms are relaxed, and the elastic constants are read from the stresses, in the ground state's own method and magnetic order. The moduli are Hill's means for a dense polycrystal at 0 K. They say how a perfect crystal gives at first, and nothing of when it yields or breaks. Our DFT code, VASP or ABINIT gives the forces and stresses, and our own scripts fit the constants to them. Outside our DFT code they also relax the atoms, and they correct VASP's stress for its cutoff."}, "notes": ["VASP strained the relaxed crystal, in optB86b-vdW."], "structure": {"cell": {"a": 6.023}, "sites": [["Cu", "4a", 0, 0, 0], ["I", "4c", 0.25, 0.25, 0.25]], "relaxed_in": "optB86b-vdW", "starting_structure": "a measured one from the Crystallography Open Database"}, "values": {"bulk_modulus_in_GPa": 44, "shear_modulus_in_GPa": 14, "Young's_modulus_in_GPa": 38}, "notes_on_the_results": {"notes": ["Elastic constants in GPa (atoms relaxed under strains of about 1%): C₁₁ = 54.4, C₁₂ = 38.5, C₄₄ = 20.6.", "A polycrystal, by Hill's mean: bulk modulus 43.8 GPa, shear modulus 14.1 GPa, Young's modulus 38.2 GPa, Poisson's ratio 0.35."]}, "run_times": {"this_calculation": ["The learned potential PET-OMat, finite-difference Hessian to precondition DFT's relaxation, 2 runs (2 atoms): 9 to 10 s each on 4 vCPUs (AMD EPYC).", "VASP, optB86b-vdW relaxation in a fixed cell for the elastic constants, 2 runs (2 atoms, 7×7×7 k-mesh, 2 steps): 27 to 34 s each on 16 vCPUs (AMD EPYC).", "Together these used 18 vCPU-minutes."]}}